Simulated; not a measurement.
{"formula": "Cu2GeS3", "space_group": "Imm2", "property": "point defect", "of": {"defect": "interstitial S"}, "method": {"name": "r²SCAN supercell at one k-point, searched from several starting structures in PBEsol, corrected for its size, and set against HSE06's band edges", "program": "VASP 6.6.1, with our DFT code for the band edges and the permittivity, and pydefect 0.10.1 for the correction", "known_error": "This sort of defect wasn't checked systematically, but donors' levels deeper than 0.1 eV were 0.4 eV from measured ones on average, and anion vacancies' 0.6 eV; formation energies were 0.5 eV off for Schottky and Frenkel pairs, nearly all in halides, and a like calculation of neutral oxygen vacancies was 0.8 eV off; those tests had no host whose gap r²SCAN closes."}, "notes": ["Charges from 0 to −2 were calculated, in a supercell of 54 atoms whose images lie 11.1 Å apart. There, at one mean-value k-point, away from Γ, VASP relaxed nine defect structures with PBEsol, and then, with r²SCAN, the best at each charge that the defect held. A relaxation stops, often at its first step in the second functional, once it is predicted to gain under 4 meV more in the first or 8 meV in the second, and that gain is counted. One that runs out of steps may have up to 50 meV left. The size correction (after Kumagai and Oba) uses a static permittivity of 9.1 to 12.6 by axis, from our DFT code's perturbation theory with r²SCAN. That functional gives this crystal next to no gap, so the permittivity is a rough one, from a coarse k-mesh that avoids the points of high symmetry, and with the response to a field in HSE06.", "Only its likeliest places were calculated, so a lower one may have been missed. Only the nearest neighbours are listed, so longer bonds may be left out.", "The remaining notes are on the crystal's structure and ground state.", "r²SCAN puts Cu's and Ag's filled d levels too high, so such a compound's gap is typically 0.6 to 1.1 eV too narrow, and can close."], "caution": "Some of these results are doubtful; see the notes after them.", "values": {"host_band_gap_eV": 0.65, "stable_charges": [0], "further_charges_may_be_stable": true, "transition_levels": [], "formation_energy_with_fermi_level_at_valence_band_top_eV": {"0": 2.34}, "formation_energy_with_fermi_level_in_mid_gap_eV": 2.34, "growth_for_these_energies": {"favours_the_defect": "most", "chemical_potentials_from_elements_at_0_K_eV": {"S": -0.6}, "in_equilibrium_with": ["the phases into which the crystal would decompose, in its place", "elemental Ge", "solid GeS₂ from the Materials Project"]}}, "structure": {"cell": {"a": 3.748, "b": 11.105, "c": 5.277}, "sites": [["Cu", "4d", 0, 0.3334, 0], ["Ge", "2a", 0, 0, 0.0304], ["S", "2b", 0, 0.5, 0.2591], ["S", "4d", 0, 0.1678, 0.2562]], "relaxed_in": "r²SCAN", "starting_structure": "a calculated one from the Materials Project"}, "ground_state": {"method": "r²SCAN", "program": "our DFT code", "energy_above_hull_meV_per_atom": 11, "magnetic_order": "none"}, "notes_on_the_results": {"notes": ["Aligned by the mean electrostatic potential, HSE06's valence-band top lies 0.62 eV below r²SCAN's, and its conduction-band bottom 0.04 eV above r²SCAN's, whose bands overlap by 0.02 eV with the supercell's settings. Since its bands meet or nearly do, r²SCAN's edges needn't be the same states as HSE06's, so whatever rests on them is rough. Unless it is said below, a deep level stays put while those edges move, so its depth changes by that edge's shift.", "The defect is neutral at every Fermi level, with no level in the gap.", "At a charge of 0, it has 1 S at 2.00 Å and 1 Ge at 2.19 Å, and one S atom has moved 0.9 Å away from it.", "These energies put the crystal 11 meV per atom above its competing phases of other formulas, which is within the functional's error, so it is taken as level with them, which narrows the chemical potentials' range or fixes them. From its element at 0 K, whatever else that would form, it costs 0.60 eV less.", "No run was made at a positive charge, since the search stops where PBEsol shows no level of the defect's own for more holes, so such a state isn't ruled out.", "With the Fermi level at the valence-band top, the formation energy is 4.50 eV at a charge of −1 and 5.91 eV at −2. By these runs those charges are never stable, and in a larger cell the defect may not keep them.", "Another form of this crystal is 2 meV per atom lower, so this one may be unstable to a distortion that this supercell can't hold."]}, "run_times": {"this_property": ["Our DFT code, r²SCAN single point (6 atoms, 72 k-points): 6 s on 4 vCPUs (AMD EPYC).", "Our DFT code, HSE06 single point with band energies, 2 runs (6 atoms, 135 k-points): 45 s (bands at 2 k-points) and 61 s (bands at 4 k-points) on 16 vCPUs (AMD EPYC).", "Our DFT code, HSE06 single point (6 atoms, 135 k-points): 24 s on 16 vCPUs (AMD EPYC).", "Our DFT code, r²SCAN single point with band energies (6 atoms, 243 k-points, bands at 4 k-points): 8 s on 4 vCPUs (AMD EPYC).", "Our DFT code, r²SCAN DFPT permittivity and Born charges with their ground state, stopped by an error (6 atoms, 72 k-points): 63 s on 16 vCPUs (AMD EPYC).", "Our DFT code, HSE06 DFPT permittivity and Born charges with their ground state (6 atoms, 72 k-points): 11 min on 16 vCPUs (AMD EPYC).", "Our DFT code, r²SCAN DFPT Γ-point phonons with their ground state (6 atoms, 72 k-points): 5.8 min on 4 vCPUs (AMD EPYC).", "pydefect, finite-size charge corrections, 6 runs: 2 s each on 4 vCPUs, summing to 12 s.", "Its runs, timed or not, include those on the perfect crystal, and any on an element, but not those behind its hull of competing phases."]}}